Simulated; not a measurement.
{"formula": "Y5ScN6", "space_group": "C2/m", "property": "point defect", "of": {"defect": "Zr on Y's site", "site": ["Y", "4g", 0, 0.335, 0]}, "method": {"name": "r²SCAN supercell at one k-point, searched from several starting structures in PBEsol, corrected for its size, and set against HSE06's band edges", "program": "VASP 6.6.1, with our DFT code for the band edges and the permittivity, and pydefect 0.10.1 for the correction"}, "notes": ["Charges from +1 to −1 were calculated, in a supercell of 60 atoms whose images lie 9.7 Å apart. There, at one mean-value k-point, away from Γ, VASP relaxed twelve defect structures with PBEsol, and then, with r²SCAN, the best at each charge that the defect held. A relaxation stops, often at its first step in the second functional, once it is predicted to gain under 4 meV more in the first or 8 meV in the second, and that gain is counted. One that runs out of steps may have up to 50 meV left. The size correction (after Kumagai and Oba) uses a static permittivity of 94 to 135 by axis. Of three sites it is on the one that is lowest at a charge of +1, by 0.03 and 0.06 eV in PBEsol. Its other charges were started only there, and on another site its levels may differ.", "N₂ is taken as no richer than at 1000 K and 1 bar, and all else is at 0 K.", "Only the nearest neighbours are listed, so longer bonds may be left out."], "caution": "Some of these results are doubtful; see the notes after them.", "structure": {"cell": {"a": 5.923, "b": 10.26, "c": 5.92, "beta": 109.47}, "sites": [["Y", "2a", 0, 0, 0], ["Y", "4g", 0, 0.335, 0], ["Y", "4h", 0, 0.1669, 0.5], ["Sc", "2d", 0, 0.5, 0.5], ["N", "4i", 0.2568, 0, 0.7452], ["N", "8j", 0.2443, 0.3375, 0.7455]], "relaxed_in": "r²SCAN", "starting_structure": "a calculated one from the Alexandria database"}, "values": {"host_band_gap_eV": 1.07, "stable_charges": [1, 0], "transition_levels": [{"charges": "+1/0", "above_valence_band_eV": 1.07, "below_conduction_band_eV": 0.0, "kind": "shallow donor"}], "formation_energy_with_fermi_level_at_valence_band_top_eV": {"+1": -1.38, "0": -0.31}, "formation_energy_with_fermi_level_in_mid_gap_eV": -0.84, "growth_for_these_energies": {"favours_the_defect": "most", "chemical_potentials_from_elements_at_0_K_eV": {"Zr": -0.43, "Y": 0.0}, "in_equilibrium_with": ["the phases into which the crystal would decompose, in its place", "solid ScN from the Materials Project", "solid YN from the Materials Project", "solid Sc₅ZrN₆ from Alexandria"]}}, "ground_state": {"method": "r²SCAN", "program": "our DFT code", "energy_above_hull_meV_per_atom": 35, "magnetic_order": "none"}, "notes_on_the_results": {"notes": ["Its formation energy is below zero at every Fermi level, so either the crystal takes up this defect in bulk, or a competing phase that would limit it isn't listed.", "Aligned by the mean electrostatic potential, HSE06's valence-band top lies 0.47 eV below r²SCAN's, and its conduction-band bottom 0.05 eV above r²SCAN's, whose gap is 0.55 eV with the supercell's settings. Unless it is said below, a deep level stays put while those edges move, so its depth changes by that edge's shift.", "The level (+1/0) is shallow: no deeper state of its electron was found by a search that began in PBEsol, and a hydrogen-like model with a calculated band mass of 0.23 free-electron masses binds it by under 0.01 eV.", "At a charge of +1, it has 6 N at 2.25 to 2.33 Å, where Y had 6 N at 2.40 to 2.49 Å.", "These energies put the crystal 35 meV per atom above its competing phases of other formulas, so it is taken as level with them, which narrows the chemical potentials' range or fixes them.", "Where Zr has a partly filled d or f shell, its levels are less sure, since r²SCAN misplaces such a shell. At a charge of −1 the extra electrons spread widely from each of the search's usual starting structures that settled in PBEsol, whose conduction band lies too low. So four distorted starting structures were relaxed again at a k-point where that band lies 0.83 eV higher. None gave a settled structure with those electrons localised in the gap. A DX centre isn't ruled out.", "The remaining notes are on the crystal's structure and ground state.", "At its size, the gap in r²SCAN is typically 20 to 40% too narrow, by our tests, and can be under half the real one."], "on_the_method": {"known_error": "Twenty donors' levels were 0.15 eV from measured ones on average, but the seven deeper than 0.1 eV were 0.4 off and the worst 1.4; formation energies were 0.5 eV off for Schottky and Frenkel pairs, nearly all in halides, and a like calculation of neutral oxygen vacancies was 0.8 eV off."}}, "run_times": {"this_property": ["Our DFT code, r²SCAN single point (12 atoms, 4×4×4 k-mesh): 7 s on 4 vCPUs (AMD EPYC).", "Our DFT code, HSE06 single point with band energies (12 atoms, 100 k-points, bands at 5 k-points): 63 s on 16 vCPUs (AMD EPYC).", "Our DFT code, r²SCAN single point with band energies (12 atoms, 5×5×5 k-mesh, bands at 4 k-points): 13 s on 4 vCPUs (AMD EPYC).", "Our DFT code, r²SCAN DFPT Γ-point phonons, permittivity and Born charges with their ground state (12 atoms, 135 k-points, 525-point k-mesh for the density and further k-points of its own for the field's response): 1.7 min on 16 vCPUs (AMD EPYC).", "pydefect, finite-size charge corrections, 11 runs: 2 s each on 4 vCPUs (Intel Xeon), summing to 22 s.", "Its runs, timed or not, include those on the perfect crystal, and any on an element, but not those behind its hull of competing phases."]}}